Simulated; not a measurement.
{"formula": "Sc12In3Sn", "space_group": "P4/mmm", "property": "magnetic ground state among collinear orders", "method": {"name": "r²SCAN", "program": "dft", "known_error": "On metals with no moment on V to Ni or in an f shell in our tests, it told rightly whether a magnet has a net moment or is an antiferromagnet in 4 of 7, gave moments to 7 of 18 that have no magnetic order, and made weak magnets' moments several times too large. Its competing phases and elements may have used any of our builds. Put on one zero, their energies agreed within 0.13 meV per atom in nine of ten, but about one magnetic run in fifty ended in another state."}, "notes": ["The moments are spins alone, and a site's is that within a sphere whose radius is about 0.4 of its atom's shortest bond.", "A label such as Sc1 counts that element's sites, in the structure's order.", "The values with spin–orbit coupling rest on a further run, with no atom moved and the spins started along c. All the others leave it out.", "The polarisation is averaged over about 0.1 eV.", "r²SCAN can give a metal moments that are too large, or that the real one lacks, and can choose the wrong order."], "caution": "Some of these results are doubtful; see the notes after them.", "values": {"magnetic_order": "ferromagnetic", "kind_of_order_is_decided_in_this_method": true, "net_moment_μB_per_formula_unit": 8.41, "magnetisation_T": 0.27, "site_moments_μB": {"Sc1": 0.48, "Sc2": 0.63, "Sc3": 0.5, "Sc4": 0.48, "Sc5": 0.57, "In1": -0.07, "In2": -0.07, "Sn": -0.08}, "spin_polarisation_at_fermi_level_percent": 70, "with_spin_orbit": {"sizes_of_spin_moments_μB": {"Sc": {"from": 0.47, "to": 0.62}}, "net_spin_moment_μB_per_formula_unit": 8.2}, "without_it_on_the_same_k_points": {"sizes_of_spin_moments_μB": {"Sc": {"from": 0.47, "to": 0.62}}, "net_spin_moment_μB_per_formula_unit": 8.19}, "list_of_orders": [{"order": "parallel spins", "energy_meV_per_magnetic_atom": 0}, {"order": "spins opposed in none of the Sc3–Sc5 pairs at 3.19 Å, all of the Sc1–Sc4 pairs at 3.20 Å and none of the Sc2–Sc5 pairs at 3.20 Å", "energy_meV_per_magnetic_atom": 11.2}, {"order": "spins opposed in none of the Sc3–Sc5 pairs at 3.19 Å, none of the Sc1–Sc4 pairs at 3.20 Å and all of the Sc2–Sc5 pairs at 3.20 Å (0.2 to 0.7 μB on Sc)", "energy_meV_per_magnetic_atom": 18.8}, {"order": "spins opposed in all of the Sc3–Sc5 pairs at 3.19 Å, none of the Sc1–Sc4 pairs at 3.20 Å and none of the Sc2–Sc5 pairs at 3.20 Å (0.2 to 0.7 μB on Sc)", "energy_meV_per_magnetic_atom": 19.9}]}, "structure": {"cell": {"a": 4.522, "c": 18.099}, "sites": [["Sc", "1a", 0, 0, 0], ["Sc", "1b", 0, 0, 0.5], ["Sc", "2g", 0, 0, 0.2503], ["Sc", "4i", 0, 0.5, 0.125], ["Sc", "4i", 0, 0.5, 0.3749], ["In", "1c", 0.5, 0.5, 0], ["In", "2h", 0.5, 0.5, 0.25], ["Sn", "1d", 0.5, 0.5, 0.5]], "relaxed_in": "r²SCAN", "starting_structure": "a calculated one from the Alexandria database"}, "ground_state": {"method": "r²SCAN", "program": "dft", "energy_above_hull_meV_per_atom": 16}, "notes_on_the_results": {"notes": ["By their coarse meshes of k-points, the list's energies can be several meV off.", "This is the lowest state found from 36 collinear starts. The list's distances and energies, per Sc, are from rougher runs with fewer k-points, on the structure relaxed from parallel spins. The list leaves out further states, from +26 up."]}}